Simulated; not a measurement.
{"formula": "Lu2ZnO4", "space_group": "C2/m", "property": "large polarons", "method": {"name": "r²SCAN, by Fröhlich's model and Feynman's solution of it, from the band masses, the Born charges and the vibrations at Γ", "program": "dft", "known_error": "In our tests on six simple semiconductors and halides, the electrons' coupling lay within 20% of the value that follows from measurements in five (listed by Devreese, arXiv:cond-mat/0004497) and was half of it in CuCl (whose measured phonon we took from memory), and holes, edges of d or f bands and compounds of Pb, Bi or Po weren't tested."}, "notes": ["r²SCAN puts lutetium's filled 4f level too high, which may make the holes too heavy. In our tests on 66 wide-gap oxides of Lu, their conductivity mass in r²SCAN was typically 1.5 times that on HSE06's bands, and in 20 it was over twice that.", "Masses are in electron masses, at the polar phonons' energy from each band edge, and α is the Fröhlich coupling. The model leaves out short-range forces, which can trap a carrier whatever its α.", "The remaining notes are on the crystal's structure and ground state.", "The gap in r²SCAN is typically 20 to 30% too narrow, by our tests."], "caution": "The crystal's structure or ground state is in some doubt; see the notes after the results.", "structure": {"cell": {"a": 13.191, "b": 3.449, "c": 9.628, "beta": 121.97}, "sites": [["Lu", "4i", 0.1124, 0, 0.4523], ["Lu", "4i", 0.3426, 0, 0.1866], ["Zn", "4i", 0.3508, 0, 0.7909], ["O", "4i", 0.0823, 0, 0.654], ["O", "4i", 0.2536, 0, 0.3692], ["O", "4i", 0.3001, 0, 0.9357], ["O", "4i", 0.4573, 0, 0.721]], "relaxed_in": "r²SCAN", "starting_structure": "a guess, made by putting other elements into a structure that a learned potential had relaxed, and scaling its cell"}, "values": {"electron_frohlich_coupling": 2.06, "electron_polaron_binding_meV": 126, "electron_polaron_mass_m_e": 0.78, "hole_frohlich_coupling": 4.01, "hole_polaron_binding_meV": 252, "hole_polaron_mass_m_e": 6.3, "mean_longitudinal_polar_phonon_meV": 60}, "ground_state": {"method": "r²SCAN", "program": "dft", "energy_above_hull_meV_per_atom": 79, "magnetic_order": "none"}, "notes_on_the_results": {"notes": ["ε∞ is 3.88 and ε₀ is 14.5, and 1/ε∞ − 1/ε₀, as a mean over directions, is 0.188. The longitudinal polar modes that screen most lie between 44 and 89 meV.", "Electrons, at Γ: the conductivity mass is 0.52, and α uses ⟨√m⟩² = 0.51. Summed over the polar modes, α is 2.06, and with a mean phonon of 60 meV the length √(ħ/2mω) is 11.2 Å. The polaron is bound by 126 meV, and its mass is 0.78.", "Holes, at Γ: the conductivity mass is 2.0, and α uses ⟨√m⟩² = 1.9. Summed over the polar modes, α is 4.01, and with a mean phonon of 59 meV the length √(ħ/2mω) is 5.8 Å. The polaron is bound by 252 meV, and its mass is 6.3. With the band's anisotropy, the coupling adds to the polaron's mass, to first order, as α = 4.82 would in a round band. By direction and band, the masses run from about 0.70 to 3.6 or more, so one mass stands for them only roughly. So heavy a carrier, with so short a length, may really be a small polaron, which this model doesn't describe. The band is no ellipsoid, and by a rough estimate its warping could change the polaron's mass by a tenth to a fifth.", "Each band within 0.12 eV of an edge is calculated out to 0.4 Å⁻¹ from it, and interpolated smoothly between the calculated directions. The conductivity mass is from the carriers' mean squared speed in those bands, by Boltzmann's weights. Their kT is set to two fifths of the phonons' energy, so that a parabolic band's current would be carried at that energy.", "For the coupling and the range of masses, a band is taken as a parabola in each direction, which understates α and the polaron's mass where it flattens further out. Where it doesn't reach the phonons' energy, the parabola is fitted where it comes nearest to that, and is rough. In the coupling, a split-off band counts by its Boltzmann factor at 300 K, or is left out if it's over 0.04 eV away and flat in some direction. A polaron's mass is the conductivity mass times the factor that Feynman's whole solution gives for the ellipsoid that best fits its band.", "The remaining notes are on the crystal's structure and ground state.", "The crystal's relaxation moved far from the starting structure."]}, "run_times": {"this_property": ["r²SCAN DFPT Γ-point phonons, permittivity and Born charges with their ground state (14 atoms, 54 k-points, further k-points of its own for the field's response): 48 s on 16 vCPUs (AMD EPYC).", "r²SCAN single point with band energies (14 atoms, 54 k-points, bands at 105 k-points): 11 s on 16 vCPUs (AMD EPYC).", "Together these used 16 vCPU-minutes."]}}